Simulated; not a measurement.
{"formula": "BaTm2CuO5", "space_group": "Pnma", "property": "cell", "units": {"volume": "Å³ per atom", "a": "Å", "b": "Å", "c": "Å"}, "notes": ["A calculated cell leaves out zero-point and thermal expansion, unless its method names them.", "The starting structure is a calculated one from the Materials Project, with 36 atoms in the primitive cell.", "Our PAW files hold the 4f electrons of Tm in the core, as those of a trivalent ion, so its 4f moments and levels are left out unless a method treats that shell by name.", "The ground states with a U are in r²SCAN+U (U = 3 eV on Cu).", "Each ground state has the lowest of a few collinear magnetic orders, which needn't be the real crystal's.", "A method without structure_from relaxed the crystal itself. Its time sums all of its runs on this crystal, with any search of magnetic orders. A method with structure_from starts from that ground state, whose runs its time leaves out, and so does one with relaxed_again_from, which then relaxes the crystal by its own method. Runs on elements and free atoms, which many crystals share, are mostly left out too. Machines differ, so like runs' times can differ severalfold. K-points are counted before symmetry."], "calculated": {"the local density approximation": [{"method": "LDA", "program": "dft", "values": {"volume": 12.48, "a": 11.816, "b": 5.501, "c": 6.911}, "magnetic_order": "antiferromagnetic", "vCPU_hours": 12, "longest_run": "LDA single point with band energies (72 atoms, 54 k-points, bands at 70 k-points, spin-polarised): 20 min on 16 vCPUs (Intel Xeon)"}], "GGAs": [{"method": "BLYP", "program": "dft", "values": {"volume": 14.1, "a": 12.23, "b": 5.705, "c": 7.277}, "magnetic_order": "antiferromagnetic", "vCPU_hours": 8.3, "longest_run": "BLYP single point with band energies (72 atoms, 48 k-points, bands at 45 k-points, spin-polarised): 9.1 min on 16 vCPUs (Intel Xeon)"}, {"method": "PBE", "program": "dft", "values": {"volume": 13.53, "a": 12.101, "b": 5.638, "c": 7.141}, "magnetic_order": "antiferromagnetic", "vCPU_hours": 8.2, "longest_run": "PBE relaxation (36 atoms, 48 k-points, spin-polarised, 10 steps): 8.3 min on 16 vCPUs (Intel Xeon)"}, {"method": "PBEsol", "program": "dft", "values": {"volume": 12.91, "a": 11.939, "b": 5.559, "c": 7.003}, "magnetic_order": "antiferromagnetic", "vCPU_hours": 8.3, "longest_run": "PBEsol relaxation (36 atoms, 80 k-points, spin-polarised, 9 steps): 5.5 min on 16 vCPUs (Intel Xeon)"}, {"method": "revPBE", "program": "dft", "values": {"volume": 13.87, "a": 12.184, "b": 5.678, "c": 7.22}, "magnetic_order": "antiferromagnetic", "vCPU_hours": 8.4, "longest_run": "revPBE single point with band energies (72 atoms, 48 k-points, bands at 45 k-points, spin-polarised): 6.5 min on 16 vCPUs (AMD EPYC)"}, {"method": "RPBE", "program": "dft", "values": {"volume": 14.01, "a": 12.217, "b": 5.694, "c": 7.251}, "magnetic_order": "antiferromagnetic", "vCPU_hours": 6.9, "longest_run": "RPBE single point with band energies (72 atoms, 48 k-points, bands at 48 k-points, spin-polarised): 4.8 min on 16 vCPUs (AMD EPYC)"}], "GGAs with dispersion forces": [{"method": "PBE+D3", "program": "dft", "values": {"volume": 13.2, "a": 12.019, "b": 5.601, "c": 7.06}, "magnetic_order": "antiferromagnetic", "vCPU_hours": 8.7, "longest_run": "PBE+D3 single point with band energies (72 atoms, 48 k-points, bands at 29 k-points, spin-polarised): 8.8 min on 16 vCPUs (Intel Xeon)"}, {"method": "revPBE+D3", "program": "dft", "values": {"volume": 13.23, "a": 12.032, "b": 5.608, "c": 7.061}, "magnetic_order": "antiferromagnetic", "vCPU_hours": 8.3, "longest_run": "revPBE+D3 single point with band energies (72 atoms, 48 k-points, bands at 47 k-points, spin-polarised): 12 min on 16 vCPUs (Intel Xeon)"}], "meta-GGAs": [{"method": "r²SCAN", "program": "dft", "values": {"volume": 13.14, "a": 12.007, "b": 5.594, "c": 7.043}, "magnetic_order": "antiferromagnetic", "vCPU_hours": 7.1, "longest_run": "r²SCAN single point with band energies (72 atoms, 48 k-points, bands at 33 k-points, spin-polarised): 8.9 min on 16 vCPUs (Intel Xeon)"}, {"method": "r²SCAN+D3", "program": "dft", "values": {"volume": 13.0, "a": 11.97, "b": 5.577, "c": 7.009}, "magnetic_order": "antiferromagnetic", "vCPU_hours": 5.0, "longest_run": "r²SCAN+D3 single point with band energies (72 atoms, 48 k-points, bands at 55 k-points, spin-polarised): 2.7 min on 16 vCPUs (AMD EPYC)"}, {"method": "r²SCAN+D4", "program": "dft", "values": {"volume": 13.05, "a": 11.982, "b": 5.582, "c": 7.021}, "magnetic_order": "antiferromagnetic", "vCPU_hours": 5.0, "longest_run": "r²SCAN+D4 single point with band energies (72 atoms, 48 k-points, bands at 55 k-points, spin-polarised): 2.3 min on 16 vCPUs (AMD EPYC)"}, {"method": "r²SCAN+rVV10", "program": "dft", "values": {"volume": 12.98, "a": 11.968, "b": 5.576, "c": 7.003}, "magnetic_order": "antiferromagnetic", "vCPU_hours": 5.4, "longest_run": "r²SCAN+rVV10 single point with band energies (72 atoms, 48 k-points, bands at 55 k-points, spin-polarised): 2.6 min on 16 vCPUs (AMD EPYC)"}], "functionals with a Hubbard U": [{"method": "r²SCAN+U", "program": "dft", "values": {"volume": 13.16, "a": 12.016, "b": 5.597, "c": 7.042}, "magnetic_order": "antiferromagnetic", "vCPU_hours": 5.7, "longest_run": "r²SCAN+U single point with band energies (72 atoms, 48 k-points, bands at 46 k-points, spin-polarised): 3.8 min on 16 vCPUs (Intel Xeon)"}], "hybrid functionals": [{"method": "B3LYP", "program": "dft", "values": {"volume": 13.63, "a": 12.12, "b": 5.646, "c": 7.17}, "magnetic_order": "antiferromagnetic", "vCPU_hours": 84, "longest_run": "B3LYP relaxation (72 atoms, 3 k-points, spin-polarised, 8 steps): 78 min on 32 vCPUs (Intel Xeon)"}, {"method": "HSE06", "program": "dft", "values": {"volume": 13.15, "a": 12.002, "b": 5.588, "c": 7.057}, "magnetic_order": "antiferromagnetic", "vCPU_hours": 53, "longest_run": "HSE06 relaxation (72 atoms, 3 k-points, spin-polarised, 6 steps): 33 min on 32 vCPUs (AMD EPYC)"}, {"method": "HSE06+D3", "program": "dft", "values": {"volume": 12.73, "a": 11.891, "b": 5.539, "c": 6.959}, "magnetic_order": "antiferromagnetic", "vCPU_hours": 52, "longest_run": "HSE06+D3 relaxation (72 atoms, 3 k-points, spin-polarised, 7 steps): 28 min on 32 vCPUs (AMD EPYC)"}, {"method": "HSEsol", "program": "dft", "values": {"volume": 12.75, "a": 11.891, "b": 5.537, "c": 6.971}, "magnetic_order": "antiferromagnetic", "vCPU_hours": 82, "longest_run": "HSEsol relaxation (72 atoms, 3 k-points, spin-polarised, 7 steps): 71 min on 32 vCPUs (Intel Xeon)"}, {"method": "PBE0", "program": "dft", "values": {"volume": 13.15, "a": 12.004, "b": 5.589, "c": 7.055}, "magnetic_order": "antiferromagnetic", "vCPU_hours": 55, "longest_run": "PBE0 relaxation (72 atoms, 3 k-points, spin-polarised, 7 steps): 50 min on 32 vCPUs (Intel Xeon)"}, {"method": "r²SCAN0", "program": "dft", "values": {"volume": 12.96, "a": 11.959, "b": 5.57, "c": 7.004}, "magnetic_order": "antiferromagnetic", "vCPU_hours": 55, "longest_run": "r²SCAN0 relaxation (72 atoms, 3 k-points, spin-polarised, 7 steps): 50 min on 32 vCPUs (Intel Xeon)"}, {"method": "r²SCANh", "program": "dft", "values": {"volume": 13.06, "a": 11.979, "b": 5.582, "c": 7.029}, "magnetic_order": "antiferromagnetic", "vCPU_hours": 42, "longest_run": "r²SCANh relaxation (72 atoms, 3 k-points, spin-polarised, 5 steps): 21 min on 32 vCPUs (AMD EPYC)"}]}}